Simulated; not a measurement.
{"formula": "Ca3Zn2Sn7", "space_group": "P2/m", "property": "relaxed structure and formation energy", "method": {"name": "r²SCAN", "program": "dft", "known_error": "On alloys and other crystals with few anions or none in our tests, it missed measured formation enthalpies by 0.05 eV per atom and volumes by 1.5% on average. Its competing phases and elements may have used any of our builds. Put on one zero, their energies agreed within 0.13 meV per atom in nine of ten, but about one magnetic run in fifty ended in another state."}, "notes": ["A learned potential took the relaxation's first steps, and DFT finished it. No distortion of lower symmetry was looked for, except any that an order of spins or orbitals brings, so the crystal may be unstable against one.", "The values with spin–orbit coupling rest on a further run, with no atom moved. All the others leave it out.", "The hull is built from a list of measured and predicted phases of these elements, in the same method. Most of those were relaxed by a learned potential and then loosely by DFT, which in a few left the potential's cell as it was.", "The states at the Fermi level are averaged over about 0.1 eV.", "A label such as Ca1 counts that element's sites, in the structure's order.", "The formation energy is relative to fcc Ca, hcp Zn and grey Sn.", "Our list of phases has no other structure of this formula, so none was compared.", "r²SCAN puts grey tin, the reference for Sn, about 0.1 eV per atom too far below white tin, the metal (against the real difference in Mehl et al., arXiv:2010.07168). So a metal's formation energy can be about 0.1 eV too high for each Sn atom, as our fit to measured intermetallics also finds, with a wide scatter. That changes its energy above the hull only where elemental Sn is a competing phase."], "structure": {"cell": {"a": 4.838, "b": 4.576, "c": 14.489, "beta": 99.35}, "sites": [["Ca", "1a", 0, 0, 0], ["Ca", "2n", 0.3165, 0.5, 0.6317], ["Zn", "2m", 0.1289, 0, 0.2699], ["Sn", "1e", 0.5, 0.5, 0], ["Sn", "2m", 0.2253, 0, 0.4496], ["Sn", "2m", 0.4152, 0, 0.826], ["Sn", "2n", 0.0865, 0.5, 0.1673]], "relaxed_in": "r²SCAN", "before_relaxation": {"source": "a calculated one from the Alexandria database", "space_group": "P2/m", "cell": {"a": 4.984, "b": 4.473, "c": 14.685, "beta": 99.65}, "sites": [["Ca", "1a", 0, 0, 0], ["Ca", "2n", 0.3172, 0.5, 0.6363], ["Zn", "2m", 0.1134, 0, 0.2724], ["Sn", "1e", 0.5, 0.5, 0], ["Sn", "2m", 0.2256, 0, 0.4518], ["Sn", "2m", 0.4196, 0, 0.8252], ["Sn", "2n", 0.1114, 0.5, 0.1659]]}}, "values": {"formation_energy_eV_per_atom": -0.311, "energy_above_hull_meV_per_atom": 121, "cohesive_energy_eV_per_atom": 2.98, "band_gap_eV": 0.0, "states_at_fermi_level_per_eV_per_atom": 0.35, "unenhanced_sommerfeld_coefficient_mJ_per_K2_per_mol_of_atoms": 0.83, "density_g_per_cm3": 5.68, "volume_Å3_per_atom": 26.38, "magnetic_order": "none", "formation_energy_with_spin_orbit_eV_per_atom": -0.311, "band_gap_with_spin_orbit_eV": 0.0, "states_at_fermi_level_with_spin_orbit_per_eV_per_atom": 0.35, "dimensions_of_bonding": 3, "is_polar": false, "nearest_neighbours_Å": {"Zn–Sn": 2.57, "Ca–Sn": 3.31}, "neighbours": {"Ca1": "12 Sn (4 at 3.31, 4 at 3.33 and 4 at 3.47 Å)", "Ca2": "10 Sn at 3.47 to 3.76 Å and 4 Zn (2 at 3.59 and 2 at 3.64 Å)", "Zn": "5 Sn at 2.57 to 2.79 Å and 4 Ca (2 at 3.59 and 2 at 3.64 Å)", "Sn1": "4 Ca at 3.33 Å and 8 Sn (6 at 3.38 and 2 at 3.42 Å) [cuboctahedron]", "Sn2": "1 Zn at 2.57 Å, 2 Sn at 2.81 and 2.82 Å and 6 Ca (2 at 3.47, 2 at 3.52 and 2 at 3.53 Å)", "Sn3": "2 Zn at 2.77 and 2.79 Å (121° apart), 6 Sn (2 at 3.31, 2 at 3.35 and 2 at 3.38 Å) and 4 Ca (2 at 3.47 and 2 at 3.60 Å) [distorted cuboctahedron]", "Sn4": "2 Zn at 2.72 Å (115° apart), 4 Ca (2 at 3.31, 1 at 3.75 and 1 at 3.76 Å) and 6 Sn at 3.31 to 3.42 Å [distorted cuboctahedron]"}, "lowest_mixture_of_other_formulas": [{"formula": "CaZnSn", "space_group": "P6_3mc", "share_of_atoms": 0.5, "formation_energy_eV_per_atom": -0.59, "structure_is_from": "the Materials Project"}, {"formula": "CaSn2", "space_group": "R-3m", "share_of_atoms": 0.25, "formation_energy_eV_per_atom": -0.548, "structure_is_by_analogy": true}, {"formula": "Sn", "share_of_atoms": 0.25}], "energy_above_that_mixture_meV_per_atom": 121}, "notes_on_the_results": {"notes": ["No moments survive from a start with parallel spins."]}, "run_times": {"relaxation_and_ground_state": ["The learned potential PET-MAD, first guess at the structure, which DFT may not use (12 atoms): 15 s on 4 vCPUs (AMD EPYC).", "r²SCAN single point, 2 runs (12 atoms): 19 s (96 k-points, light settings) and 28 s (32 k-points, spin-polarised) on 4 vCPUs (Intel Xeon).", "r²SCAN single point, 2 runs (12 atoms): 10 s (96 k-points, spin-polarised, light settings) and 11 s (330 k-points) on 16 vCPUs.", "r²SCAN relaxation (12 atoms, 120 k-points, 4 steps): 19 s on 16 vCPUs (Intel Xeon).", "r²SCAN single point with band energies (12 atoms, 168 k-points, bands at 215 k-points): 29 s on 16 vCPUs (Intel Xeon).", "r²SCAN single point with density of states (12 atoms, 60 k-points, 480-point k-mesh for the density of states): 19 s on 16 vCPUs (Intel Xeon).", "r²SCAN+SOC single point with density of states (12 atoms, 60 k-points, 480-point k-mesh for the density of states): 85 s on 16 vCPUs (Intel Xeon).", "Together these used 50 vCPU-minutes."]}}